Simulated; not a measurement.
{"formula": "Ba2SrV2O8", "space_group": "R-3m", "property": "electronic permittivity and Born charges", "method": {"name": "HSE06 perturbation theory, with the ions held, on the structure from r²SCAN", "program": "dft", "known_error": "In our tests of HSE06 on 19 crystals without moments, the electronic permittivity was typically 2% from the measured one, and at worst 35% too low."}, "notes": ["The indices and the reflectance, at normal incidence, hold well below the gap and above the vibrations, and the polarisability is by Clausius and Mossotti's relation. A single permittivity is a mean over directions, and the single index and the reflectance follow from the mean electronic permittivity. The principal indices are listed lowest first, and the birefringence is their spread.", "Tensors have x along a and y in the plane of a and b, and a Born tensor is that of the atom at its site's listed position, with a row for each direction of the field. An element's sites are numbered in the structure's order.", "The remaining notes are on the crystal's structure and ground state.", "In our tests on thirteen oxides of pentavalent V, the gap in r²SCAN was from 13% narrower than the measured one to 30% wider, and more often wider."], "caution": "Some of these results are doubtful; see the notes after them.", "structure": {"cell": {"a": 5.742, "c": 21.05}, "sites": [["Ba", "6c", 0, 0, 0.2033], ["Sr", "3a", 0, 0, 0], ["V", "6c", 0, 0, 0.4037], ["O", "6c", 0, 0, 0.3237], ["O", "18h", 0.163, 0.837, 0.5694]], "relaxed_in": "r²SCAN", "starting_structure": "a calculated one from the Open Quantum Materials Database"}, "values": {"electronic_permittivity": 3.53, "refractive_index": 1.88, "principal_refractive_indices": [1.869, 1.869, 1.896], "birefringence": 0.028, "reflectance_below_the_gap": 0.093, "electronic_polarisability_Å3_per_formula_unit": 21.9, "electronic_permittivity_tensor": [[3.49, 0, 0], [0, 3.49, 0], [0, 0, 3.6]], "born_charges_e": [{"site": "Ba", "mean": 3.04, "tensor": [[2.76, 0, 0], [0, 2.76, 0], [0, 0, 3.6]]}, {"site": "Sr", "mean": 2.6, "tensor": [[2.78, 0, 0], [0, 2.78, 0], [0, 0, 2.22]]}, {"site": "V", "mean": 3.55, "tensor": [[3.5, 0, 0], [0, 3.5, 0], [0, 0, 3.66]]}, {"site": "O1", "mean": -1.86, "tensor": [[-0.93, 0, 0], [0, -0.93, 0], [0, 0, -3.73]]}, {"site": "O2", "mean": -2.01, "tensor": [[-2.68, 0.75, 0.62], [0.75, -1.81, -0.36], [0.65, -0.37, -1.55]]}]}, "ground_state": {"method": "r²SCAN", "program": "dft", "energy_above_hull_meV_per_atom": 16, "magnetic_order": "none"}, "notes_on_the_results": {"notes": ["The structure's stability wasn't tested in HSE06. In r²SCAN a vibration at Γ is imaginary, at 46i cm⁻¹.", "The remaining notes are on the crystal's structure and ground state.", "Another structure of this formula, one from the Materials Project in space group R3m, lies 7 meV per atom below the crystal."]}, "run_times": {"this_property": ["HSE06 single point (13 atoms, 16 k-points): 9 s on 16 vCPUs (Intel Xeon).", "HSE06 DFPT permittivity and Born charges with their ground state (13 atoms, 16 k-points, further k-points of its own for the field's response): 15 s on 16 vCPUs (AMD EPYC).", "Together these used 6.4 vCPU-minutes."]}}